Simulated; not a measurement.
{"formula": "V2FePt8", "space_group": "C2/m", "property": "magnetic ground state among collinear orders", "method": {"name": "r²SCAN", "program": "dft", "known_error": "On metals of V to Ni other than oxides and halides in our tests, it told rightly whether a magnet has a net moment or is an antiferromagnet in 82 of 96, made strong magnets' net moments 14% too large on average, and gave moments to 13 of 22 that have no magnetic order. Its competing phases and elements may have used any of our builds. Put on one zero, their energies agreed within 0.13 meV per atom in nine of ten, but about one magnetic run in fifty ended in another state."}, "notes": ["The moments are spins alone, and a site's is that within a sphere whose radius is about 0.4 of its atom's shortest bond.", "A label such as Pt1 counts that element's sites, in the structure's order.", "The values with spin–orbit coupling rest on a further run, with no atom moved and the spins started along c. All the others leave it out.", "Moments that are too large can reverse the polarisation's sign, as they do in iron.", "r²SCAN puts the magnetic metals Cr, Fe and Co too low in energy beside many of their compounds, so one that has been made can seem unstable, most of all where that element is among its competing phases.", "In our tests r²SCAN made most magnetic metals' net moments too large, a few by over half. A weak moment can be several times too large, and even a large one may not be real."], "caution": "Some of these results are doubtful; see the notes after them.", "structure": {"cell": {"a": 13.98, "b": 3.9, "c": 6.164, "beta": 105.61}, "sites": [["V", "4i", 0.2768, 0, 0.3535], ["Fe", "2a", 0, 0, 0], ["Pt", "4i", 0.0992, 0, 0.4556], ["Pt", "4i", 0.1804, 0, 0.9177], ["Pt", "4i", 0.3561, 0, 0.8006], ["Pt", "4i", 0.4547, 0, 0.2669]], "relaxed_in": "r²SCAN", "starting_structure": "a calculated one from the Alexandria database"}, "values": {"magnetic_order": "ferrimagnetic", "kind_of_order_is_decided_in_this_method": false, "net_moment_μB_per_formula_unit": 1.78, "magnetisation_T": 0.13, "site_moments_μB": {"V": -1.19, "Fe": 3.47, "Pt1": 0.07, "Pt2": 0.2, "Pt3": 0.11, "Pt4": 0.18}, "spin_polarisation_at_fermi_level_percent": -33, "with_spin_orbit": {"sizes_of_spin_moments_μB": {"V": 1.11, "Fe": 3.46, "Pt": {"from": 0.06, "to": 0.18}}, "net_spin_moment_μB_per_formula_unit": 1.9}, "without_it_on_the_same_k_points": {"sizes_of_spin_moments_μB": {"V": 1.15, "Fe": 3.48, "Pt": {"from": 0.07, "to": 0.2}}, "net_spin_moment_μB_per_formula_unit": 1.92}, "list_of_orders": [{"order": "parallel spins on Fe with V opposed", "energy_meV_per_magnetic_atom": -19.7}, {"order": "spins opposed in all of the V–V pairs at 2.90 Å, none of the Fe–V pairs at 3.88 Å, all of the V–V pairs at 4.64 Å and none at 6.01 Å", "energy_meV_per_magnetic_atom": -16.1}, {"order": "parallel spins (0.8 μB on V)", "energy_meV_per_magnetic_atom": 0}]}, "ground_state": {"method": "r²SCAN", "program": "dft", "energy_above_hull_meV_per_atom": 48}, "notes_on_the_results": {"notes": ["By their coarse meshes of k-points, the list's energies can be several meV off.", "The polarisation is averaged over about 0.1 eV, and is negative since it favours the minority spin.", "The magnetic order is undecided, since the lowest states are too close to rank with confidence. One of them has opposed spins and no net moment, and the values are for another. Spins are parallel out to 2.89 Å, and opposed in all of the Fe–V pairs at 3.90 Å and in none of the Fe–Fe pairs at 3.90 Å.", "This is the lowest state found from eight collinear starts. The list's distances and energies, per V or Fe atom, are from rougher runs with fewer k-points, on the structure relaxed from parallel spins. With the two compared states relaxed and with the full k-points, the best other state whose large spins aren't parallel lies 1.6 meV per V or Fe atom higher. The list leaves out further states, from +5.1 up."]}}